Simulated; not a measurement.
{"formula": "Sr2Np2O7", "space_group": "P2_1/m", "property": "magnetic ordering temperature, exchange couplings and magnons", "method": {"name": "r²SCAN+U (U = 1 eV on Np) fit to collinear orders' energies, with a classical Monte Carlo", "program": "The DFT code and UppASD 6.0.2", "known_error": "Our tests had too few crystals with such spins to give its error."}, "notes": ["The couplings are from the energies of collinear orders, with the relaxed crystal held. 25 runs were made, in cells of up to 44 atoms. The k-meshes have 18 to 36 points.", "The Curie–Weiss temperature is much rougher than an ordering temperature, and can have the wrong sign where couplings compete.", "With the same couplings, quantum spins S would have mean-field and Curie–Weiss temperatures (S + 1)/S times as large as these classical ones.", "With a U the couplings and magnons may still be too strong. Classical spins order too low, which can hide that in the temperature.", "An element's sites are numbered as they come in the structure.", "The remaining notes are on the crystal's structure and ground state.", "The ground state's moments on neptunium are the spins alone, without the orbital moments that spin–orbit coupling brings. The real moments on neptunium, and their order, may be quite different, or they may vanish.", "With spin–orbit coupling a gap in r²SCAN+U is usually too narrow, so it needn't be nearer the real one than the gap without.", "r²SCAN+U can choose the wrong magnetic order, or give one to a crystal that really has none."], "values": {"curie_temperature_K": null}, "structure": {"cell": {"a": 6.57, "b": 7.988, "c": 6.976, "beta": 110.81}, "sites": [["Sr", "2a", 0, 0, 0], ["Sr", "2e", 0.0184, 0.25, 0.4868], ["Np", "2d", 0.5, 0, 0.5], ["Np", "2e", 0.4906, 0.25, 0.9683], ["O", "2e", 0.1744, 0.25, 0.8678], ["O", "2e", 0.4341, 0.25, 0.6039], ["O", "2e", 0.8131, 0.25, 0.0921], ["O", "4f", 0.1758, 0.5225, 0.397], ["O", "4f", 0.4537, 0.0444, 0.1706]], "relaxed_in": "r²SCAN+U (U = 1 eV on Np)", "starting_structure": "a guess, made by putting other elements into another crystal's structure, and relaxing or resizing it with learned potentials"}, "ground_state": {"method": "r²SCAN+U", "program": "dft", "energy_above_hull_meV_per_atom": 0, "magnetic_order": "ferrimagnetic"}, "notes_on_the_results": {"notes": ["Because of the f moments of Np, none of the figures below is given as a value.", "They are fitted to E = −Σ J e·e over pairs of unit vectors, so a positive J favours parallel spins. There are 16 couplings, out to 7.7 Å, which take in those of longer bonds. Of the couplings, 8 are too small to tell from none, and taken as none. The fit has no separate term for one bond within that reach, at 7.70 Å, so its coupling is either missing or taken in by others. The fit misses the energies by 0.02 meV per spin, where those energies span 4.1 meV per spin. With only 7 of the couplings it misses by 0.05, so the others may be standing in for something else, and the results are rough. The spins are Np1 2.0 and Np2 2.0 μB, by the orders' net moments. Spin–orbit coupling is left out, and the functional describes the f moments of Np badly, so what follows may be far from the truth.", "The chief couplings in meV, each with the first atom's number of such neighbours and how their spins lie: Np1–Np2 −1.60 (2 at 3.85 Å, opposed), −0.36 (2 at 4.19 Å, opposed), −0.09 (2 at 6.47 Å, opposed); Np1–Np1 +1.17 (2 at 3.99 Å, parallel); Np2–Np2 −0.08 (2 at 4.02 Å, parallel), −0.05 (2 at 6.98 Å, parallel), −0.03 (2 at 7.67 Å, parallel), +0.09 (2 at 7.70 Å, parallel).", "All of one atom's couplings add up to: Np1 +6.45, Np2 +3.97 meV. In such a sum each counts as positive where it favours this order. In the model, parallel spins lie 4.1 meV per spin above this order, with the structure held.", "In the model this order is stable against every small turn, so no spiral, canting or other order lies lower.", "In a classical Monte Carlo (UppASD) it orders at 10 K, against 21 K in mean field. The Curie–Weiss temperature is −12 K for these classical spins.", "Magnons, by UppASD's linear spin-wave theory without anisotropy: their band is 8.8 meV wide, and long waves travel at 1.8 km/s in the fastest direction and 0.69 in the slowest."]}, "run_times": {"this_property": ["r²SCAN+U single point, 25 runs (spin-polarised): from 38 s (22 atoms, 36 k-points) to 7.1 min (44 atoms, 18 k-points) on 16 vCPUs, summing to 68 min.", "UppASD, classical Heisenberg Monte Carlo temperature scan with the model's ground state and spin waves (4 spins and 22 couplings per cell, supercells of some thousands of spins): 21 s on 16 vCPUs (AMD EPYC).", "Together these used 18 vCPU-hours."]}}